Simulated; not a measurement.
{"subject": "A step of wet etching: the Ge–H bond of Ge(GeH₃)F₂–H, attacked in water by H₂O₂, as an oxidant, with 3 further water molecules", "context": "The cluster is a free molecule that stands for one site of germanium, with no lattice to hold it. The etchant is met in peroxide baths. Clusters and etchants are crossed systematically, so this needn't be a workable etch, and one step's rate isn't a film's etch rate.", "cluster_smiles": "[F][Ge:1]([F])([GeH3])[H:2]", "etchant_smiles": "[OH:3][OH:4]", "numbered_atoms": "1 is the centre, 2 leaves it, and 3 or an atom like it attacks, and parts from 4. Protons on N, O, S and halogens are free to move, so the names are of the starting forms.", "total_charge": 0, "method": {"search": "A learned potential (OrbMol-v2), with a correction for the solvent that we fitted to DFT, searched at random for the complexes, intermediates and saddles, with protons passing directly or by way of the other molecules. It kept only paths on which the named etchant breaks the named bond, though a water may bind the centre too, and which leave the cluster's other bonds whole. So an attack by another of the molecules, on another bond or on a capping group may be faster. Most of that search ran on a quicker network that we taught to copy the potential, which then refined the lowest. All structures are closed shells, so no path by way of radicals, or of the solid's own electrons and holes, was searched.", "structures_and_vibrations": "B3LYP-D4 in PySCF, in a C-PCM continuum of water with SMD's radii (but at least 2 Å for metals), then converged the lowest candidates, followed each saddle downhill to both its ends by relaxations in short steps, and gave the vibrations, by differences of its forces. Its basis is def2-SVP on H to F, and def2-TZVP on heavier atoms without the main groups' f functions, with diffuse functions on N, chalcogens and halogens. Every structure, vibration and energy here is from DFT or beyond. ", "energies": "Final energies are single points by PySCF, in the def2-TZVPD basis with density fitting, in SMD's continuum of water at 25 °C, with SMD18's radii for Br and I and at least 2 Å for each metal. Elements past Kr have def2's scalar-relativistic core potentials, and there is no other relativity, no spin–orbit coupling and no counterpoise correction. The second continuum is C-PCM, with 1.2 times the van der Waals radii (1.32 Å for H, and at least 2.4 Å for metals) and no surface tensions. The values in a vacuum are on the same structures. There most ions with two or more negative charges don't bind their last electrons, which only the basis holds in. CCSD(T) is a composite estimate of its basis limit in a vacuum, with ωB97M-V's solvation energy added: Hartree–Fock in quadruple zeta, MP2's correlation extrapolated from triple and quadruple zeta (both by PySCF), and Psi4's DLPNO-CCSD(T) less its local MP2 in triple zeta, with its normal cut-offs, but for a tight one on pairs and looser ones on triples. The bases are jun-cc-pV(n+d)Z for H, B to F and Al to Cl, cc-pwCVnZ for the d block, and aug-cc-pwCVnZ less its highest diffuse shell for the heavier p block, with core potentials from Cu on. The d block's outer cores and the heavier p block's d shells are correlated, and other cores are frozen. On 14 small reactions of ours, the local approximation was 0.014 eV (0.6% of their mean size) from canonical CCSD(T) on average, and at most 0.04 eV (3%), and bound every complex a little too weakly.", "charges_and_bond_orders": "Charges, Wiberg's bond orders (both in intrinsic atomic orbitals) and frontier levels are ωB97M-V's in SMD. Atoms are numbered by their lines in that point's own structure, and angles are in degrees.", "free_energies": "A free energy adds to each method's energy the zero-point and thermal terms of a rigid rotor and harmonic oscillator, with Grimme's free-rotor entropy for soft modes, at 1 mol/L. Each state is the lowest arrangement that was found for it, with no symmetry number or entropy of conformers, so values are for one bond. Changes of conformer and of hydrogen bonds, the moves of protons away from an intermediate's centre or within the reactants' and products' complexes, and a metal's uptake of water are all taken to be fast.", "barriers_and_rates": "The barrier is the largest rise in free energy along the path, from the separate reactants, their complex, or any intermediate that is reached before that rise's top. B3LYP-D4, with estimated thermal terms, judges which minima off the path are so reached. But where such a minimum seemed deep enough to raise the barrier, and its way in lay within about 30 kJ/mol of that top, ωB97M-V at 25 °C settles it for all methods. Every method's barrier is along the path that is lowest by ωB97M-V, which needn't be its own lowest. Rates are Eyring's, with no tunnelling or recrossing. The continuum is that of pure water at 25 °C at every temperature, which is a rough stand-in for a hot or concentrated bath, and its own entropy is counted in the energy. Bringing molecules together costs a gas's entropy here, so a barrier from the separate reactants probably grows too fast with temperature, by roughly 15 kJ/mol in 100 K, and these rates give no reliable activation energy."}, "known_errors": "These calculations missed their check against measurements, in every method. On 31 measured rates of molecules in water, ωB97M-V's barriers are 13 kJ/mol (17%) off on average, which is over a hundredfold in rate. It orders 49 of 53 clearly different pairs of molecules' rates rightly, but its differences are about as far off as the measured ones are large. Against 19 etch rates of Si, Ge and their compounds, each taken as one site's barrier, it's 27 kJ/mol (30%) off, and orders only 16 of 21 clear pairs rightly, so it doesn't predict selectivities. Its 22 activation energies are 30 kJ/mol (51%) too low on average. No molecule tested an oxidation, fluoride's attack on Si, or any bond of Si or Ge but Si–O, and nothing tested HfO₂, ZrO₂, a low-k film or any III–V compound but AlN. For bonds of Ge, ωB97M-V rightly makes SiGe slower than Si in TMAH, but with a barrier 40 kJ/mol (46%) too high. That of Ge in H₂O₂ is 57 (83%) too high, which wrongly makes it slower than Si there, though it really etches far faster. In our oxidations by peroxides, ωB97M-V is on average 14 kJ/mol (about 12% of the barrier) above CCSD(T) at 100 highest saddles whose O–O is over 1.7 Å, by up to 49, but on average level with it at 292 shorter ones. So a barrier with a long O–O is probably too high, and its choice between two mechanisms with unlike O–O lengths is unreliable. The products' complex is the lowest oxidised form that was found, which may lie further steps beyond the last saddle. In our own tests, three new searches in place of the one, with an earlier and less thorough way of following them up, moved 102 barriers by 4 kJ/mol (6%) on average, 13 of them by over 10, and by at most 26. Converging and vibrating the structures again in a triple-zeta basis on every atom moved 21 smaller cases' barriers by 1.2 kJ/mol (1.4%) on average, and by at most 4. The forces leave out the grid's response. Adding it, on a finer grid, moved 34 structures' free energies by 0.3 kJ/mol on average (0.4% of a typical barrier), and by at most 3.", "separate_reactants": {"about": "The zero of every level is the cluster alone at 1 mol/L, and the etchant together with its waters at 1 mol/L, each in the continuum.", "cluster": {"centre": "Ge2", "centre's_charge": 1.17, "centre's_neighbours": [{"atoms": "Ge2–H5", "group": "H, which leaves", "length_ang": 1.536, "bond_order": 0.91, "charge": -0.09}, {"atoms": "Ge2–F1", "group": "F", "length_ang": 1.795, "bond_order": 0.61, "charge": -0.6, "hydrogen_bonds_accepted": 0, "angle_from_the_leaving_atom": 104}, {"atoms": "Ge2–F3", "group": "F", "length_ang": 1.794, "bond_order": 0.61, "charge": -0.6, "hydrogen_bonds_accepted": 0, "angle_from_the_leaving_atom": 104}, {"atoms": "Ge2–Ge4", "group": "GeH₃", "length_ang": 2.443, "bond_order": 0.94, "charge": 0.31, "angle_from_the_leaving_atom": 128}], "highest_filled_eV": -10.334, "lowest_empty_eV": 1.119}, "etchant_with_its_waters": {"molecules": "H₂O₂ + 3 H₂O", "highest_filled_eV": -10.452}}, "mechanism": "oxidation in several steps", "lowest_path_found": [{"point": "the reactants' complex", "molecules": "Ge₂H₄F₂ + H₂O₂ + 3 H₂O", "free_energy_at_25_C_kJ_per_mol": {"ωB97M-V": 24.1, "PBE0-D3(BJ)": 26.1, "r²SCAN-D4": 20.6, "LC-ωPBE-D3(BJ)": 28.8, "ωB97M-V in C-PCM": 18.0}, "energy_without_thermal_terms_by_ωB97M-V_kJ_per_mol": -31.1, "centre": "Ge2", "centre's_charge": 1.12, "centre's_neighbours": [{"atoms": "Ge2–H5", "group": "H, which leaves", "length_ang": 1.531, "bond_order": 0.91, "charge": -0.08}, {"atoms": "Ge2–F1", "group": "F", "length_ang": 1.822, "bond_order": 0.56, "charge": -0.62, "hydrogen_bonds_accepted": 0, "angle_from_the_leaving_atom": 100}, {"atoms": "Ge2–F3", "group": "F", "length_ang": 1.812, "bond_order": 0.57, "charge": -0.57, "hydrogen_bonds_accepted": 1, "angle_from_the_leaving_atom": 106}, {"atoms": "Ge2–Ge4", "group": "GeH₃", "length_ang": 2.44, "bond_order": 0.94, "charge": 0.31, "angle_from_the_leaving_atom": 133}]}, {"point": "saddle 1", "what": "Between the two ends of its descents, Ge2–O7 forms, H15 moves from O7 to O10 and H21 moves from O10 to O9.", "unstable_mode_per_cm": "592i", "that_mode_mostly_changes": ["O9–H21", "O10–H21"], "free_energy_at_25_C_kJ_per_mol": {"ωB97M-V": 49.8, "PBE0-D3(BJ)": 42.7, "r²SCAN-D4": 29.3, "LC-ωPBE-D3(BJ)": 48.5, "ωB97M-V in C-PCM": 53.3}, "energy_without_thermal_terms_by_ωB97M-V_kJ_per_mol": 6.4, "note": "By ωB97M-V, with the thermal terms, it lies under a neighbouring minimum, and so is no barrier from that side.", "centre": "Ge2", "centre's_charge": 1.11, "centre's_neighbours": [{"atoms": "Ge2–H5", "group": "H, which leaves", "length_ang": 1.535, "bond_order": 0.9, "charge": -0.11}, {"atoms": "Ge2–F1", "group": "F", "length_ang": 1.843, "bond_order": 0.53, "charge": -0.58, "hydrogen_bonds_accepted": 1, "angle_from_the_leaving_atom": 109}, {"atoms": "Ge2–F3", "group": "F", "length_ang": 1.906, "bond_order": 0.45, "charge": -0.68, "hydrogen_bonds_accepted": 0, "angle_from_the_leaving_atom": 93}, {"atoms": "Ge2–Ge4", "group": "GeH₃", "length_ang": 2.443, "bond_order": 0.92, "charge": 0.26, "angle_from_the_leaving_atom": 134}, {"atoms": "Ge2–O7", "group": "O(O)", "length_ang": 2.024, "bond_order": 0.45, "charge": -0.5, "hydrogen_bonds_accepted": 1, "angle_from_the_leaving_atom": 91}], "other_changing_bonds": [{"atoms": "O7–H15", "length_ang": 1.509, "bond_order": 0.2}, {"atoms": "O9–H21", "length_ang": 1.219, "bond_order": 0.41}, {"atoms": "O10–H15", "length_ang": 1.037, "bond_order": 0.64}, {"atoms": "O10–H21", "length_ang": 1.199, "bond_order": 0.43}]}, {"point": "intermediate 1", "what": "an adduct", "molecules": "Ge₂H₅O₂F₂⁻ + H₃O⁺ + 2 H₂O", "free_energy_at_25_C_kJ_per_mol": {"ωB97M-V": 50.0, "PBE0-D3(BJ)": 43.9, "r²SCAN-D4": 32.3, "LC-ωPBE-D3(BJ)": 49.3, "ωB97M-V in C-PCM": 54.9}, "energy_without_thermal_terms_by_ωB97M-V_kJ_per_mol": -9.6, "centre": "Ge2", "centre's_charge": 1.08, "centre's_neighbours": [{"atoms": "Ge2–H5", "group": "H, which leaves", "length_ang": 1.533, "bond_order": 0.91, "charge": -0.1}, {"atoms": "Ge2–F1", "group": "F", "length_ang": 1.94, "bond_order": 0.41, "charge": -0.64, "hydrogen_bonds_accepted": 1, "angle_from_the_leaving_atom": 91}, {"atoms": "Ge2–F3", "group": "F", "length_ang": 1.957, "bond_order": 0.4, "charge": -0.65, "hydrogen_bonds_accepted": 1, "angle_from_the_leaving_atom": 91}, {"atoms": "Ge2–Ge4", "group": "GeH₃", "length_ang": 2.436, "bond_order": 0.94, "charge": 0.27, "angle_from_the_leaving_atom": 131}, {"atoms": "Ge2–O7", "group": "O(O)", "length_ang": 1.911, "bond_order": 0.6, "charge": -0.47, "hydrogen_bonds_accepted": 1, "angle_from_the_leaving_atom": 113}]}, {"point": "saddle 2", "what": "Between the two ends of its descents, H5–O6 forms, Ge2–H5 breaks and O6–O7 breaks.", "unstable_mode_per_cm": "738i", "that_mode_mostly_changes": ["H5–O6"], "free_energy_at_25_C_kJ_per_mol": {"ωB97M-V": 134.0, "PBE0-D3(BJ)": 118.5, "r²SCAN-D4": 87.5, "LC-ωPBE-D3(BJ)": 155.4, "ωB97M-V in C-PCM": 135.8}, "energy_without_thermal_terms_by_ωB97M-V_kJ_per_mol": 76.4, "centre": "Ge2", "centre's_charge": 1.2, "centre's_neighbours": [{"atoms": "Ge2–H5", "group": "H, which leaves", "length_ang": 1.617, "bond_order": 0.64, "charge": -0.03}, {"atoms": "Ge2–F1", "group": "F", "length_ang": 1.825, "bond_order": 0.55, "charge": -0.58, "hydrogen_bonds_accepted": 1, "angle_from_the_leaving_atom": 118}, {"atoms": "Ge2–F3", "group": "F", "length_ang": 1.85, "bond_order": 0.51, "charge": -0.64, "hydrogen_bonds_accepted": 0, "angle_from_the_leaving_atom": 92}, {"atoms": "Ge2–Ge4", "group": "GeH₃", "length_ang": 2.439, "bond_order": 0.92, "charge": 0.28, "angle_from_the_leaving_atom": 131}, {"atoms": "Ge2–O6", "group": "O(O)", "length_ang": 1.956, "bond_order": 0.54, "charge": -0.53, "hydrogen_bonds_accepted": 0, "angle_from_the_leaving_atom": 55}], "other_changing_bonds": [{"atoms": "H5–O6", "length_ang": 1.665, "bond_order": 0.22}, {"atoms": "O6–O7", "length_ang": 1.704, "bond_order": 0.65}]}, {"point": "the products' complex", "molecules": "Ge₂H₄OF₂ + 4 H₂O", "free_energy_at_25_C_kJ_per_mol": {"ωB97M-V": -365.0, "PBE0-D3(BJ)": -364.8, "r²SCAN-D4": -369.4, "LC-ωPBE-D3(BJ)": -365.0, "ωB97M-V in C-PCM": -357.7}, "energy_without_thermal_terms_by_ωB97M-V_kJ_per_mol": -425.9, "centre": "Ge2", "centre's_charge": 1.44, "centre's_neighbours": [{"atoms": "Ge2–H5", "group": "H(O), which leaves", "length_ang": 3.184, "bond_order": 0, "charge": 0.4}, {"atoms": "Ge2–F1", "group": "F", "length_ang": 1.781, "bond_order": 0.62, "charge": -0.58, "hydrogen_bonds_accepted": 0}, {"atoms": "Ge2–F3", "group": "F", "length_ang": 1.793, "bond_order": 0.6, "charge": -0.58, "hydrogen_bonds_accepted": 0}, {"atoms": "Ge2–Ge4", "group": "GeH₃", "length_ang": 2.449, "bond_order": 0.9, "charge": 0.33}, {"atoms": "Ge2–O8", "group": "OH", "length_ang": 1.775, "bond_order": 0.81, "charge": -0.85, "hydrogen_bonds_accepted": 1}]}], "barrier": {"at_25_C_kJ_per_mol": {"ωB97M-V": 134.0, "PBE0-D3(BJ)": 118.5, "r²SCAN-D4": 87.5, "LC-ωPBE-D3(BJ)": 155.4, "ωB97M-V in C-PCM": 135.8}, "range_over_the_methods_kJ_per_mol": 67.9, "that_range_as_percent_of_ωB97M-V's_barrier": 51, "by_ωB97M-V_it_runs": "from the separate reactants to saddle 2", "its_parts_by_ωB97M-V_kJ_per_mol": {"energy_in_a_vacuum": 38.9, "the_continuum": 37.5, "zero_point_energy": 2.3, "thermal_enthalpy": -1.8, "minus_T_times_entropy": 57.1}, "the_same_rise_by_the_structures'_B3LYP-D4_kJ_per_mol": 118.5}, "rates": [{"celsius": 25, "barrier_by_ωB97M-V_kJ_per_mol": 134.0, "log10_of_the_rate_per_second_with_1_mol_per_L_of_etchant": {"ωB97M-V": -10.7, "PBE0-D3(BJ)": -8.0, "r²SCAN-D4": -2.5, "LC-ωPBE-D3(BJ)": -14.4, "ωB97M-V in C-PCM": -11.0}, "log10_of_the_dilute_rate_constant_from_the_separate_reactants_by_ωB97M-V_L_per_mol_s": -10.7}, {"celsius": 80, "barrier_by_ωB97M-V_kJ_per_mol": 144.7, "log10_of_the_rate_per_second_with_1_mol_per_L_of_etchant": {"ωB97M-V": -8.5, "PBE0-D3(BJ)": -6.2, "r²SCAN-D4": -1.7, "LC-ωPBE-D3(BJ)": -11.7, "ωB97M-V in C-PCM": -8.8}}], "another_path": {"mechanism": "oxidation in one step", "points": ["the reactants' complex", {"point": "saddle 3", "what": "Between the two ends of its descents, Ge2–O7 forms, Ge2–O8 goes from 2.55 to 2.51 Å, H5–O7 forms, Ge2–H5 breaks, O6–O7 breaks, H15 moves from O7 to O9, H19 moves from O9 to O10 and H20 moves from O10 to O6.", "unstable_mode_per_cm": "889i", "that_mode_mostly_changes": ["H5–O7", "Ge2–H5"], "free_energy_at_25_C_kJ_per_mol": {"ωB97M-V": 176.0, "PBE0-D3(BJ)": 138.0, "r²SCAN-D4": 89.2, "LC-ωPBE-D3(BJ)": 203.8, "ωB97M-V in C-PCM": 174.7}, "energy_without_thermal_terms_by_ωB97M-V_kJ_per_mol": 134.3, "centre": "Ge2", "centre's_charge": 1.16, "centre's_neighbours": [{"atoms": "Ge2–H5", "group": "H, which leaves", "length_ang": 1.689, "bond_order": 0.54, "charge": 0.06}, {"atoms": "Ge2–F1", "group": "F", "length_ang": 1.829, "bond_order": 0.55, "charge": -0.62, "hydrogen_bonds_accepted": 0, "angle_from_the_leaving_atom": 95}, {"atoms": "Ge2–F3", "group": "F", "length_ang": 1.79, "bond_order": 0.62, "charge": -0.58, "hydrogen_bonds_accepted": 0, "angle_from_the_leaving_atom": 108}, {"atoms": "Ge2–Ge4", "group": "GeH₃", "length_ang": 2.461, "bond_order": 0.89, "charge": 0.33, "angle_from_the_leaving_atom": 129}, {"atoms": "Ge2–O7", "group": "OH(O)", "length_ang": 2.931, "bond_order": 0.12, "charge": -0.47, "hydrogen_bonds_accepted": 0, "angle_from_the_leaving_atom": 7}, {"atoms": "Ge2–O8", "group": "OH₂", "length_ang": 2.428, "bond_order": 0.2, "charge": -0.74, "hydrogen_bonds_accepted": 0, "angle_from_the_leaving_atom": 81}], "other_changing_bonds": [{"atoms": "H5–O7", "length_ang": 1.268, "bond_order": 0.36}, {"atoms": "O6–O7", "length_ang": 1.811, "bond_order": 0.59}]}, "the products' complex"], "barrier_at_25_C_kJ_per_mol": {"ωB97M-V": 176.0, "PBE0-D3(BJ)": 138.0, "r²SCAN-D4": 89.2, "LC-ωPBE-D3(BJ)": 203.8, "ωB97M-V in C-PCM": 174.7}}, "other_minima": [{"point": "intermediate 2", "what": "an adduct", "molecules": "Ge₂H₆OF₂ + H₂O₂ + 2 H₂O", "free_energy_at_25_C_kJ_per_mol": {"ωB97M-V": 26.0, "PBE0-D3(BJ)": 27.8, "r²SCAN-D4": 22.4, "LC-ωPBE-D3(BJ)": 29.9, "ωB97M-V in C-PCM": 25.4}, "energy_without_thermal_terms_by_ωB97M-V_kJ_per_mol": -31.0, "centre": "Ge2", "centre's_charge": 1.12, "centre's_neighbours": [{"atoms": "Ge2–H5", "group": "H, which leaves", "length_ang": 1.53, "bond_order": 0.91, "charge": -0.08}, {"atoms": "Ge2–F1", "group": "F", "length_ang": 1.81, "bond_order": 0.58, "charge": -0.57, "hydrogen_bonds_accepted": 1, "angle_from_the_leaving_atom": 107}, {"atoms": "Ge2–F3", "group": "F", "length_ang": 1.825, "bond_order": 0.56, "charge": -0.62, "hydrogen_bonds_accepted": 0, "angle_from_the_leaving_atom": 100}, {"atoms": "Ge2–Ge4", "group": "GeH₃", "length_ang": 2.436, "bond_order": 0.94, "charge": 0.3, "angle_from_the_leaving_atom": 132}, {"atoms": "Ge2–O9", "group": "OH₂", "length_ang": 2.537, "bond_order": 0.15, "charge": -0.72, "hydrogen_bonds_accepted": 1, "angle_from_the_leaving_atom": 78}]}], "net_reaction": {"about": "That bond's reaction with the neutral reagent, between separate molecules in the continuum with no explicit water, each at 1 mol/L but for water, which is pure. The path's own products may differ from these, as by taking up water. Against eight measured equilibria, ωB97M-V's net reactions are 28 kJ/mol (109%) too favourable for the four in which HF replaces a borate's OH, and 6 (47%) off on average for the rest.", "smiles": "OO + [F][GeH]([F])[GeH3] >> O + [OH][Ge]([F])([F])[GeH3]", "free_energy_at_25_C_kJ_per_mol": {"ωB97M-V": -386.0, "PBE0-D3(BJ)": -381.1, "r²SCAN-D4": -384.9, "LC-ωPBE-D3(BJ)": -386.0, "CCSD(T)": -397.1, "ωB97M-V in C-PCM": -380.3}, "energy_without_thermal_terms_by_ωB97M-V_kJ_per_mol": -400.5}, "other_saddles_or_held_points": {"about": "These are the structures' own B3LYP-D4 energies, with no thermal terms, above the reactants' complex. None is on the paths above.", "list": [{"between": ["the reactants' complex", "intermediate 2"], "is_a_saddle": false, "energy_kJ_per_mol": 12.9, "changing_bonds_ang": ["Ge–O 3.46"]}, {"between": ["the products' complex", "intermediate 2"], "is_a_saddle": true, "energy_kJ_per_mol": 115.9, "changing_bonds_ang": ["Ge–H 1.69", "Ge–O 2.91", "Ge–O 2.47", "H–O 1.26", "O–O 1.81"]}]}, "starts_in_the_search": 8004, "doubts": ["Some of these results are doubtful; see the notes after them."], "series": ["Ge–H, with F or GeH₃ on the centre, in which what changes is the number of GeH₃ groups on the centre", "Ge(GeH₃)–H, with H or F on the centre, in which what changes is the number of F groups on the centre", "Ge(GeH₃)F₂–H with each etchant"], "structures_ang": {"the separate cluster": ["F 1.686 1.665 -0.081", "Ge -0.024 1.128 0.013", "F -0.552 1.630 -1.627", "Ge -0.096 -1.309 0.166", "H -0.685 2.150 0.949", "H 0.650 -1.853 -1.060", "H 0.596 -1.698 1.478", "H -1.575 -1.714 0.162"], "the reactants' complex": ["F -2.364 2.616 1.663", "Ge -0.878 1.624 1.306", "F -1.562 0.911 -0.214", "Ge -0.809 -0.033 3.096", "H 0.087 2.728 0.864", "O 1.464 -0.973 0.596", "O 1.274 0.453 0.556", "O -0.759 -1.608 -0.826", "O 0.475 -0.982 -3.219", "O 1.908 0.968 -1.956", "H -1.205 -1.382 2.483", "H -1.826 0.416 4.156", "H 0.615 -0.065 3.664", "H 0.650 -1.316 0.139", "H 1.036 -1.711 -3.526", "H -1.247 -0.784 -0.619", "H -1.356 -2.339 -0.604", "H 1.407 0.292 -2.481", "H 0.001 -1.336 -2.431", "H 1.569 1.826 -2.255", "H 1.520 0.695 -0.391"], "saddle 1": ["F 1.121 -1.156 1.158", "Ge 1.113 -1.549 -0.642", "F 0.354 -3.234 -0.176", "Ge -0.871 -0.902 -1.912", "H 2.463 -2.181 -1.013", "O 3.192 0.452 -0.337", "O 1.874 0.305 -0.921", "O -2.955 0.430 1.224", "O -0.427 0.922 1.847", "O 0.509 2.220 0.040", "H -2.113 -1.353 -1.121", "H -0.842 -1.647 -3.259", "H -0.929 0.613 -2.160", "H 3.009 0.469 0.621", "H 1.090 1.488 -0.410", "H -3.447 -0.054 1.907", "H -2.967 -0.155 0.449", "H 0.078 0.082 1.730", "H -1.386 0.712 1.637", "H 1.115 2.902 0.375", "H 0.017 1.636 0.964"], "intermediate 1": ["F 2.306 -0.246 -0.786", "Ge 0.981 1.037 -1.388", "F -0.523 2.015 -2.171", "Ge 0.528 1.955 0.823", "H 1.909 1.520 -2.508", "O -1.228 -0.383 -2.538", "O 0.038 -0.559 -1.854", "O 1.758 -1.810 1.268", "O -0.550 -1.978 0.188", "O -2.330 -0.706 1.562", "H 1.168 1.084 1.915", "H 1.097 3.384 0.891", "H -0.998 2.015 1.020", "H -1.306 0.604 -2.562", "H -3.230 -0.851 1.226", "H 0.331 -1.963 0.722", "H 1.749 -1.276 2.079", "H -1.257 -1.476 0.726", "H -0.346 -1.419 -0.651", "H 2.085 -1.197 0.561", "H -2.182 0.252 1.478"], "saddle 2": ["F 2.046 -1.421 0.199", "Ge 1.751 -0.390 -1.277", "F 2.825 -1.511 -2.284", "Ge -0.475 -0.852 -2.160", "H 2.737 0.869 -1.519", "O 1.741 1.274 -0.249", "O 0.746 1.747 1.051", "O -2.245 -0.348 1.505", "O -1.657 1.924 0.122", "O 0.455 -0.595 2.229", "H -1.095 0.470 -2.637", "H -0.310 -1.831 -3.331", "H -1.310 -1.478 -1.036", "H -2.498 -1.088 0.932", "H -0.171 1.861 0.612", "H 0.767 -0.749 3.134", "H -1.325 -0.551 1.786", "H -1.724 1.783 -0.836", "H -1.987 1.085 0.538", "H 0.674 0.895 1.584", "H 1.058 -1.095 1.638"], "the products' complex": ["F -1.038 2.657 -2.131", "Ge -0.525 1.535 -0.845", "F -2.162 1.061 -0.289", "Ge 0.833 2.545 0.925", "H -2.118 -0.596 0.904", "O 0.810 -1.251 1.824", "O -1.810 -1.507 1.049", "O 0.017 0.132 -1.786", "O -1.573 -2.147 -1.633", "O 2.089 -0.989 -0.559", "H 0.506 4.040 0.896", "H 2.283 2.235 0.548", "H 0.388 1.858 2.218", "H 0.864 -0.419 2.320", "H -0.147 -1.333 1.573", "H 0.838 -0.276 -1.375", "H -1.018 -1.348 -1.791", "H -1.005 -2.897 -1.868", "H -1.741 -1.864 0.130", "H 1.688 -1.075 0.346", "H 2.822 -0.363 -0.455"], "saddle 3": ["F -1.390 -2.900 -1.824", "Ge -0.033 -2.002 -0.988", "F 0.443 -3.414 0.005", "Ge 1.521 -1.353 -2.783", "H -1.063 -1.028 -0.070", "O -2.577 1.216 1.387", "O -1.646 -0.050 0.487", "O 1.622 -0.954 0.444", "O 0.571 1.550 0.389", "O -0.610 2.697 2.522", "H 0.833 -1.688 -4.112", "H 2.791 -2.179 -2.548", "H 1.759 0.150 -2.605", "H -2.987 0.586 2.004", "H -0.872 0.577 0.389", "H 1.356 -0.003 0.499", "H 1.549 -1.294 1.350", "H 0.694 2.139 -0.371", "H 0.303 2.121 1.155", "H -1.403 2.196 2.191", "H -0.860 3.632 2.480"], "intermediate 2": ["F 0.540 -0.896 -1.528", "Ge 0.143 -2.150 -0.286", "F -0.245 -3.428 -1.530", "Ge -1.987 -1.716 0.813", "H 1.474 -2.689 0.242", "O 0.555 3.094 0.365", "O -0.438 2.082 0.632", "O 2.739 1.504 0.006", "O 0.927 -0.236 1.184", "O -1.080 1.315 -1.841", "H -1.776 -1.939 2.316", "H -2.369 -0.261 0.516", "H -3.026 -2.695 0.246", "H 2.297 0.723 0.408", "H -0.763 1.841 -0.285", "H 1.382 2.560 0.204", "H 2.866 1.268 -0.926", "H 0.967 -0.463 2.126", "H 0.354 0.568 1.119", "H -0.559 0.486 -1.841", "H -2.002 1.032 -1.939"]}, "notes_on_the_results": {"doubts": ["For saddle 3: Its closed shell is unstable: letting the spins polarise lowers PBE0's energy by 0.01 eV in a small basis, but the energies are the closed shell's."]}, "run_times": ["search by a learned potential (OrbMol-v2) plus a model of solvation, 2 runs (13 to 21 atoms): 121 to 1,386 s each on 16 vCPUs (AMD EPYC).", "convergence of saddles, with the descents to their ends, by B3LYP-D4 in C-PCM water, in PySCF, 5 runs (21 atoms): 246 to 1,954 s each on 8 vCPUs (AMD EPYC, Intel Xeon).", "relaxation of the lowest candidates by B3LYP-D4 in C-PCM water, in PySCF, 5 runs (21 atoms): 40 to 516 s each on 8 vCPUs (AMD EPYC).", "vibrations by B3LYP-D4 in C-PCM water, in PySCF, 7 runs (21 atoms): 466 to 648 s each on 16 vCPUs (AMD EPYC, Intel Xeon).", "def2-TZVPD single points in PySCF, in four functionals in SMD water, and in ωB97M-V also in C-PCM and a vacuum, 13 runs (3 to 21 atoms): 18 to 898 s each on 4 vCPUs (AMD EPYC, Intel Xeon).", "search by a learned potential (OrbMol-v2) plus a model of solvation, 4 runs (3 to 9 atoms): 10 to 168 s each on 4 vCPUs (AMD EPYC).", "relaxation of the lowest candidates by B3LYP-D4 in C-PCM water, in PySCF, 5 runs (3 to 13 atoms): 17 to 259 s each on 4 vCPUs (AMD EPYC).", "vibrations by B3LYP-D4 in C-PCM water, in PySCF, 5 runs (3 to 13 atoms): 7 to 184 s each on 4 vCPUs (AMD EPYC, Intel Xeon)."]}